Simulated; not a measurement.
{"formula": "Sc4Pd2Ag", "space_group": "R-3m", "property": "orbital make-up of the electronic states", "method": {"name": "r²SCAN, with Löwdin's projections of the states", "program": "our DFT code", "known_error": "In our tests on 61 crystals, our DFT code and VASP agreed within 0.05 eV on a centre and 1 point on a share nine times in ten, but another choice of orbitals often changes a share by 10 to 60% of itself, and typically moves a centre by 0.1 eV, or by 0.3 for an early metal's d and 0.7 for a metal's p."}, "notes": ["Our DFT code projects the states on free atoms' orbitals, made orthogonal by Löwdin's method, and our own script averages over energy, so counts and shares are approximate.", "A shell's centre is the mean energy of the middle 80% of its filled states, over all its element's atoms, and its marks are the means around their 10% and 90% points. Its count includes its share of the bonds, so a formally empty shell has one too.", "Energies are from the Fermi level, and states are counted down to −12 eV, or −17 for Sc 3d. A shell may have gaps between its marks, so its centre is a mean and needn't be a level. Weight in a distant band can pull a mark far out, and the centre too.", "Densities of states are of both spins, and are converged to about 5%, except beside narrow peaks and in dips. Those at the Fermi level are averaged over about 0.1 eV, so beside a steep edge they take in its tail.", "The rest of the states lies in shells that aren't named, such as most elements' outer s, or in no orbital, as between the atoms. Most metals' empty p shells aren't projected on, so their neighbours' counts and shares take in part of that weight.", "The d shell of Sc is wide enough to take in part of the neighbours' states, so its weight in the filled states and at the Fermi level can be too high."], "structure": {"cell": {"a": 4.68, "c": 22.389}, "sites": [["Sc", "6c", 0, 0, 0.1298], ["Sc", "6c", 0, 0, 0.3816], ["Pd", "6c", 0, 0, 0.2532], ["Ag", "3a", 0, 0, 0]], "relaxed_in": "r²SCAN", "starting_structure": "a calculated one from the Alexandria database"}, "values": {"filled_shells": {"Sc 3d": {"electrons_per_atom": 1.8, "centre_eV": -1.83, "lower_mark_eV": -4.5, "upper_mark_eV": -0.2}, "Pd 4d": {"electrons_per_atom": 9.3, "centre_eV": -3.78, "lower_mark_eV": -4.4, "upper_mark_eV": -3.3}, "Ag 4d": {"electrons_per_atom": 9.7, "centre_eV": -5.62, "lower_mark_eV": -5.8, "upper_mark_eV": -4.5}}, "states_at_the_fermi_level_per_eV_per_atom": 0.74, "mean_states_per_eV_per_atom_in_ranges_from_the_fermi_level": {"−1.5 to 0 eV": 0.55, "−0.3 to 0 eV": 0.82, "0 to 0.3 eV": 0.73, "0 to 1.5 eV": 1.22}, "shares_at_the_fermi_level_percent": {"Sc 3d": 67, "Pd 4d": 6, "Ag 4d": 2, "the rest": 26}, "states_at_the_fermi_level_per_eV_per_atom_of_its_element": {"Sc 3d": 0.86, "Pd 4d": 0.14, "Ag 4d": 0.1}}, "ground_state": {"method": "r²SCAN", "program": "our DFT code", "energy_above_hull_meV_per_atom": 84, "magnetic_order": "none"}, "notes_on_the_results": {"notes": ["Within 1.5 eV of the Fermi level the density of states, per eV and atom and averaged over about 0.1 eV, is highest (1.77) at +0.80 eV. Within 1.5 eV of the Fermi level it is lowest (0.30) at −1.40 eV."]}, "run_times": {"this_property": ["Our DFT code, r²SCAN single point with density of states (7 atoms, 9×9×9 k-mesh, 17×17×17 k-mesh for the density of states): 33 s on 16 vCPUs (Intel Xeon)."]}}